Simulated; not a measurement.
{"subject": "Diffusion of one Ti adatom on Pt(111) under 1.5% of biaxial compression", "series": ["Adatoms on Pt(111) under 1.5% of biaxial compression, in which the adatom changes", "Ti adatoms on Pt(111), under strain, in which the biaxial strain changes"], "substrate": "The cell has Pt₆₄ and one adatom, in 10.94 × 10.94 Å at 60°, and is 22.3 Å high. It was cut from the fcc crystal (a = 3.926 Å in r²SCAN+rVV10), with close-packed rows along x, and its lowest 32 atoms are held. The clean slab was relaxed in each semilocal method, also from one random shake, which found nothing lower by over 0.02 eV. No other reconstruction was tried, whatever the real face does.", "method": {"r²SCAN+rVV10": "Plane-wave PAW in the DFT code, with a cutoff of 570 eV (the middle of a smooth one), 3 × 3 k-points centred on Γ, Gaussian smearing of 0.15 eV extrapolated to zero, and a dipole correction. Sites and saddles were run without spin, unless a test of each found a lower magnetic state. Each site and saddle is converged to 0.03 eV/Å on DFT's own forces, and each saddle's DFT curvature along its path is negative or nearly zero, unless a doubt says otherwise. Forces had an SCF tolerance of 1e-6 eV an atom, which is looser than the default. Each energy had the default, and the program's search for lower electronic states.", "PBEsol": "Converged in the same way at its own lattice constant (-0.2%), with a cutoff of 420 eV. Its points began at r²SCAN+rVV10's, and it had no search of its own for other sites or paths.", "RPBE": "Converged in the same way at its own lattice constant (+1.7%), with a cutoff of 420 eV. Its points began at r²SCAN+rVV10's, and it had no search of its own for other sites or paths.", "search": "The learned potential PET-MAD-S v1.6.0 and then PET-OMAD-S v1.0.0, corrected to this case's 13 r²SCAN+rVV10 points, proposed the structures. From 6 unlike places it found 2 sites and traced 1 path between sites, and 4 exchanges with one surface atom, of which DFT followed the lowest if it came within about 0.6 eV of the hops. Every energy here is DFT's, but which sites a saddle joins, and the stability of each point in other directions, rest on that corrected potential. An exchange that DFT didn't follow can still end far below the adatom's lowest site.", "left_out": "The energies have no zero-point or thermal part, and no spin–orbit coupling. The cell is neutral, and the surface has no defects but those named."}, "known_errors": ["No measurement on a strained, capped, alloyed or partly covered metal was compared. Against 87 measured barriers on flat faces, mostly of metals, r²SCAN+rVV10's median error is 26% (0.08 eV), more often too high than too low, which misses our mark of 20%. Between cases that share an adatom or a substrate and differ by over 0.1 eV, it has the right order in 169 of 186 pairs, with a mean error of 47% of the mean difference. The measurements have errors too, and those of different laboratories sometimes differ severalfold. On the 67 that all three have, the median errors are 25% in r²SCAN+rVV10, 26% in PBEsol and 19% in RPBE.", "Against 26 measured adsorption energies of metal atoms, nearly all on metals, r²SCAN+rVV10's median error is 26% (0.53 eV; always guessing the measured median gives 15%), and it binds too strongly in 21. That misses our mark of 10%.", "A harder search from other starts, begun on another potential, was made for 24 random cases of this sort. It changed none of 31 barriers by over 0.03 eV, and 2 more had a value in only one of the searches. Rearranged structures are only met by chance, and it met one over 0.1 eV below the usual search's lowest in 1 of those cases. In one its lowest site was 1.6 eV (20%) higher.", "In 15 random cases on flat metals, two more layers with a finer k-mesh and more vacuum changed barriers by a mean of 0.01 eV (2% of their mean size) and at most 0.03 eV, and adsorption energies by a mean of 0.04 eV (1% or less of their mean size) and at most 0.14 eV. In 1 case the larger cell gave no barrier. In one more the two cells' lowest sites were unlike structures, 2.8 eV apart.", "In 11 random cases on flat metals, a wider cell changed barriers by a mean of 0.01 eV (3% of their mean size) and at most 0.07 eV, and adsorption energies by a mean of 0.04 eV (1% of their mean size) and at most 0.11 eV. In one more the two cells' lowest sites were unlike structures, 1.1 eV apart."], "meanings": "An adsorption energy is from the clean slab and the free atom, and is negative where the atom binds. A barrier for hopping is the highest saddle on the lowest route that was found from the adatom's lowest site to a copy of it, less that site's energy. A structure counts as rearranged, and not as a site, if an atom of the slab has left its place, or if the adatom lies over 2 Å below where it would touch the slab from above (by covalent radii).", "doubts": ["Some of these results are doubtful; see the notes after them."], "energies_eV": {"barrier for hopping, in the easiest direction": {"r²SCAN+rVV10": 0.221, "PBEsol": 0.243, "RPBE": 0.21}, "adsorption energy": {"r²SCAN+rVV10": -6.543, "PBEsol": -7.252, "RPBE": -6.214}}, "agreement_between_methods": ["The barrier for hopping spans 0.033 eV among these 3 methods, or 15% of their mean size.", "The adsorption energy spans 1.038 eV among these 3 methods, or 16% of their mean size.", "They agree on the sign of each energy that more than one of them gives."], "rates_per_second": {"about": "At 25, 100, 250 and 400 °C, for crossing one copy of that saddle from the site that its barrier counts from, by transition-state theory with no tunnelling or recrossing. Every method takes r²SCAN+rVV10's prefactors, which treat the adatom alone, on a held slab, as a quantum harmonic oscillator. The prefactors haven't been checked against measurements, and an error of 0.1 eV in a barrier changes a rate 49-fold at 25 °C and 5.6-fold at 400 °C.", "hopping, in the easiest direction": {"prefactor": "4.1e12, 4.1e12, 4.1e12, 4.1e12 (from vibrations of 5.2, 5.2 and 10.0 THz at the site, and 6.6 and 9.9 THz across the saddle)", "r²SCAN+rVV10": "7.6e8, 4.3e9, 3.0e10, 9.0e10", "PBEsol": "3.2e8, 2.1e9, 1.9e10, 6.2e10", "RPBE": "1.2e9, 6.0e9, 3.9e10, 1.1e11", "fastest_over_slowest": "3.6, 2.8, 2.1, 1.8"}}, "routes_in_r²SCAN+rVV10": {"barrier for hopping, in the easiest direction": "Routes of this height span the whole plane. On the corrected potential one of them has 2 moves, of 1.6 and 1.6 Å, and advances by (1.4, -2.4) Å."}, "sites_and_saddles_in_r²SCAN+rVV10": {"lowest site": {"place": "an hcp hollow (above an atom of the second layer)", "nearest_neighbours_A": "1 Pt at 2.32, 2 Pt at 2.33", "height_over_the_clean_slab's_outermost_atom_A": 1.72, "most_displaced_atom_of_the_slab": "Pt, by 0.14 Å", "adatom's_Bader_charge_e": 1.46, "adatom's_Hirshfeld_moment_muB": 0.0, "change_in_the_work_function_eV": -1.36, "atoms_around_the_adatom_A": "Ti 0.00 0.00 0.00; Pt -1.45 0.84 -1.62; Pt 0.00 -1.67 -1.62; Pt 1.45 0.84 -1.62; Pt -2.75 -1.59 -1.69; Pt 0.00 3.18 -1.69; Pt 2.76 -1.59 -1.69; Pt 0.00 0.00 -3.98"}, "saddle of the hop": {"energy_over_the_lowest_site_eV": 0.221, "place": "a bridge", "nearest_neighbours_A": "2 Pt at 2.27, 1 Pt at 2.70", "height_over_the_clean_slab's_outermost_atom_A": 1.69, "most_displaced_atom_of_the_slab": "Pt, by 0.24 Å", "adatom's_Bader_charge_e": 1.47, "adatom's_Hirshfeld_moment_muB": 0.0, "change_in_the_work_function_eV": -1.28, "adatom's_rough_share_of_the_motion_along_the_path": 0.9, "atoms_around_the_adatom_A": "Ti 0.00 0.00 0.00; Pt -1.53 -0.03 -1.68; Pt 1.53 -0.03 -1.68; Pt 0.00 2.27 -1.45; Pt 0.00 -2.35 -1.49; Pt 2.77 2.36 -1.68; Pt -2.77 2.36 -1.68; Pt 0.00 -0.85 -3.96; Pt 2.76 -2.43 -1.69; Pt -2.76 -2.43 -1.69"}, "other site 1": {"energy_over_the_lowest_site_eV": 0.027, "place": "an fcc hollow (above no atom of the second layer)", "nearest_neighbours_A": "3 Pt at 2.33", "height_over_the_clean_slab's_outermost_atom_A": 1.76, "most_displaced_atom_of_the_slab": "Pt, by 0.17 Å", "adatom's_Bader_charge_e": 1.45, "adatom's_Hirshfeld_moment_muB": 0.0, "change_in_the_work_function_eV": -1.36, "atoms_around_the_adatom_A": "Ti 0.00 0.00 0.00; Pt 0.00 1.67 -1.62; Pt -1.45 -0.84 -1.62; Pt 1.45 -0.84 -1.62; Pt 2.75 1.59 -1.75; Pt -2.75 1.59 -1.75; Pt 0.00 -3.17 -1.75"}}, "clean_surface": {"work_function_eV": {"r²SCAN+rVV10": 5.85, "PBEsol": 5.82, "RPBE": 5.57}, "top_layer's_d_band_centre_from_the_Fermi_level_eV": {"r²SCAN+rVV10": {"Pt": -2.41}}}, "free_atom": {"moment_muB": {"r²SCAN+rVV10": 4.0, "PBEsol": 4.0, "RPBE": 3.7}, "note": "Each is that method's lowest state, while the real atom has 2 unpaired electrons (by ASE's table)."}, "notes_on_the_results": {"doubts": ["For the lowest site, saddle of the hop, other site 1 and clean slab, the program warned in r²SCAN+rVV10 that it couldn't rule out a lower magnetic state."]}, "run_times": ["r²SCAN+rVV10 relaxation of a bulk metal in the DFT code (1 atoms): 10 s on 8 vCPUs (AMD EPYC).", "r²SCAN+rVV10 relaxation of a clean slab (64 atoms): 1,061 s on 16 vCPUs (AMD EPYC).", "search for sites and paths on the learned potential PET-MAD-S v1.6.0 (65 atoms): 381 s on 8 vCPUs (Intel Xeon).", "r²SCAN+rVV10 single points that steer the search in the DFT code, 3 runs (65 atoms): 17 to 21 s each on one H100.", "search for sites and paths on the learned potential PET-OMAD-S v1.0.0, corrected to the DFT points so far, 2 runs (65 atoms): 96 to 125 s each on 8 vCPUs (AMD EPYC, Intel Xeon).", "r²SCAN+rVV10 points that settle a minimum, and its search for lower states, in the DFT code, 2 runs (65 atoms): 72 to 85 s each on one H100.", "r²SCAN+rVV10 points that settle a saddle, and its search for lower states, in the DFT code (65 atoms): 91 s on one H100.", "r²SCAN+rVV10 single point of a clean slab, with the search for lower states, in the DFT code (64 atoms): 2,385 s on 16 vCPUs (Intel Xeon 6975P-C).", "r²SCAN+rVV10 states of a free atom in the DFT code (1 atoms): 54 s on 8 vCPUs (AMD EPYC).", "r²SCAN+rVV10 single points for the adatom's vibrations in the DFT code, 2 runs (65 atoms): 25 to 27 s each on one H100.", "PBEsol relaxation of a bulk metal in the DFT code (1 atoms): 7 s on 8 vCPUs (AMD EPYC).", "PBEsol relaxation of a clean slab, 2 runs (64 atoms): 53 to 374 s each on 16 vCPUs (AMD EPYC).", "PBEsol single point of a clean slab, with the search for lower states, in the DFT code (64 atoms): 192 s on 16 vCPUs (AMD EPYC).", "PBEsol states of a free atom in the DFT code (1 atoms): 24 s on 8 vCPUs (AMD EPYC).", "PBEsol points that settle a minimum, and its search for lower states, in the DFT code, 2 runs (65 atoms): 28 to 29 s each on one H100.", "PBEsol points that settle a saddle, and its search for lower states, in the DFT code (65 atoms): 29 s on one H100.", "RPBE relaxation of a bulk metal in the DFT code (1 atoms): 8 s on 8 vCPUs (AMD EPYC).", "RPBE relaxation of a clean slab, 2 runs (64 atoms): 25 to 368 s each on 16 vCPUs (AMD EPYC, Intel Xeon).", "RPBE single point of a clean slab, with the search for lower states, in the DFT code (64 atoms): 284 s on 16 vCPUs (Intel Xeon).", "RPBE states of a free atom in the DFT code (1 atoms): 65 s on 8 vCPUs (AMD EPYC).", "RPBE points that settle a minimum, and its search for lower states, in the DFT code, 2 runs (65 atoms): 27 to 32 s each on one H100.", "RPBE points that settle a saddle, and its search for lower states, in the DFT code (65 atoms): 31 s on one H100."]}